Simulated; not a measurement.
{"formula": "BaTiO3", "space_group": "R3m", "property": "a dopant's or impurity's charge states, levels and formation energy", "of": {"defect": "W on Ti's site"}, "series": ["Guests on Ti's site in BaTiO3 (R3m)", "W on Ti's site in different crystals"], "results": {"r²SCAN": {"method": {"name": "r²SCAN supercell at one k-point, searched from several starting structures in PBEsol, corrected for its size, and set against HSE06's band edges, with the energies of the states that are stable or nearly so from a larger supercell of 130 atoms", "program": "VASP 6.6.1 for the supercells and the alignment of the band edges, and our DFT code for the host's permittivities, gap in HSE06 and competing phases, with our own scripts for the search, the relaxations and the size correction", "known_error": "As it's run here, against 33 measured levels of 4d and 5d metals on a site (21 in Si or Ge), this method was 0.18 eV off on average, or 14% of the gap (35% at worst), and mostly too high, where guessing mid-gap is 26% off. Any that it didn't find in the gap (5) count as at its edge. That passed our mark. The tests of the method as it's run here weren't blind: the calculation, and our rules for which values count, were refined after results on those cases had been seen, though nothing was fitted to them. Formation energies were checked only for 8 interstitial 3d metals in Si, and were 0.43 eV (16%) from measured ones on average, and mostly too low.", "formation_energies": "They are VASP's, all lowered by 0.34 eV, which is our DFT code's difference from it on single points at a charge of +2, each with its own elements. That is because VASP's PAW files here are lighter. At a charge of +1 the shifted energy still lies about 0.11 eV below our DFT code's. The codes' difference can change with the guest's valence and bonds, so at another charge most of that shift may not apply."}, "values": {"host_band_gap_in_HSE06_eV": 3.96, "stable_charges": [2, 1, 0], "further_charges_may_be_stable": true, "transition_levels": [{"charges": "+2/+1", "rests_on": "the carrier's orbital in the distorted cell without it, which avoids self-interaction", "above_valence_band_eV": 3.29, "below_conduction_band_eV": 0.67, "kind": "electron localised at the defect"}, {"charges": "+1/0", "above_valence_band_eV": null, "below_conduction_band_eV": null}], "formation_energy_with_fermi_level_at_valence_band_top_eV": {"+2": -6.17, "+1": -2.88, "0": null}, "formation_energy_with_fermi_level_in_mid_gap_eV": -2.21, "growth_for_these_energies": {"favours_the_defect": "most", "chemical_potentials_from_elements_at_0_K_eV": {"W": 0.0, "Ti": -3.42}, "in_equilibrium_with": ["elemental W", "solid BaWO₄ from the Materials Project", "solid Ba₇W₄O₁₉ (structure from our own calculations)"]}, "unpaired_electrons": {"+2": 0, "+1": 1}, "capture_of_a_carrier": {"charge_before": 1, "captures": "hole", "zero_phonon_line_eV": 3.29, "relaxation_energy_eV": 0.65, "mean_phonon_energy_meV": 77, "huang_rhys_factor": 8.4, "classical_barrier_to_nonradiative_capture_eV": 2.68, "emission_peak_if_radiative_eV": 2.64, "emission_width_at_300_K_eV": 0.55}}, "bader_charges": {"method": "Bader's partition of r²SCAN's density in our DFT code, on VASP's structures and spins, in units of e. They are usually much smaller than formal charges.", "by_the_cell's_charge": {"+2": {"guest": 3.1, "atom_that_it_replaces": 2.3, "nearest_neighbours": [{"element": "O", "count": 6, "mean_charge": -1.27, "in_the_perfect_crystal": -1.29}]}}}, "second_code": {"method": "Our DFT code repeated the stable states in r²SCAN as single points on VASP's structures and spins, with its own PAW files and its own energies of the elements. It then searched each for a lower electronic state, with the spin free and the atoms held. The structures, the band edges, any change in a larger supercell and any hydrogen-like estimate are taken from the first calculation, so those aren't checked. For a localised carrier only the closed shell at its structure was repeated, since its energy is taken from that.", "levels_above_valence_band": {"(+2/+1)": {"VASP_eV": 3.29, "dft_eV": 3.4, "difference_as_percent_of_the_gap": 2.9}}, "formation_energy_from_the_elements_in_mid_gap": {"dft_eV": 1.21, "difference_as_percent": -22.0}, "search_by_charge": {"+2": "It found no state more than 0.05 eV lower."}}}, "HSE06": {"method": {"name": "HSE06 supercell at one k-point, with the atoms relaxed from where r²SCAN left them after a search in PBEsol, and corrected for its size, with r²SCAN's changes of energy in a larger supercell of 130 atoms", "program": "Our DFT code, after the semilocal runs in VASP 6.6.1, with our own scripts for the search, the relaxations and the size correction", "known_error": "As it's run here, against 33 measured levels of 4d and 5d metals on a site (21 in Si or Ge), this method was 0.12 eV off on average, or 10% of the gap (32% at worst), and mostly too high, where guessing mid-gap is 26% off. Any that it didn't find in the gap (6) count as at its edge. That passed our mark. The tests of the method as it's run here weren't blind: the calculation, and our rules for which values count, were refined after results on those cases had been seen, though nothing was fitted to them."}, "values": {"host_band_gap_eV": 4.16, "stable_charges": [2, 1, 0], "further_charges_may_be_stable": true, "transition_levels": [{"charges": "+2/+1", "above_valence_band_eV": 3.31, "below_conduction_band_eV": 0.85}, {"charges": "+1/0", "above_valence_band_eV": null, "below_conduction_band_eV": null}], "capture_of_a_carrier": {"charge_before": 1, "captures": "hole", "zero_phonon_line_eV": 3.31, "mean_phonon_energy_meV": 80, "emission_peak_if_radiative_eV": 2.38, "emission_width_at_300_K_eV": 0.67}}}, "DD-RSH-CAM": {"method": {"name": "DD-RSH-CAM supercell at one k-point, with the atoms relaxed from where r²SCAN left them after a search in PBEsol, and corrected for its size, with r²SCAN's changes of energy in a larger supercell of 130 atoms", "program": "Our DFT code, after the semilocal runs in VASP 6.6.1, with our own scripts for the search, the relaxations and the size correction", "known_error": "As it's run here, against 31 measured levels of 4d and 5d metals on a site (21 in Si or Ge), this method was 0.17 eV off on average, or 13% of the gap (32% at worst), and mostly too high, where guessing mid-gap is 25% off. Any that it didn't find in the gap (6) count as at its edge. That passed our mark. It gave no value for 2 more. The tests of the method as it's run here weren't blind: the calculation, and our rules for which values count, were refined after results on those cases had been seen, though nothing was fitted to them."}, "values": {"host_band_gap_eV": 5.19, "stable_charges": [2, 1, 0], "further_charges_may_be_stable": true, "transition_levels": [{"charges": "+2/+1", "above_valence_band_eV": 3.75, "below_conduction_band_eV": 1.44}, {"charges": "+1/0", "above_valence_band_eV": null, "below_conduction_band_eV": null}], "capture_of_a_carrier": {"charge_before": 1, "captures": "hole", "zero_phonon_line_eV": 3.75, "mean_phonon_energy_meV": 81, "emission_peak_if_radiative_eV": 2.67, "emission_width_at_300_K_eV": 0.73}}}}, "formation_energy_from_the_elements_in_mid_gap": {"about": "The guest comes from its element at 0 K, and any atom that it replaces returns to its own, so no compound limits their chemical potentials. The Fermi level is in the middle of HSE06's gap, and each method has its own lowest charge there. The elements have r²SCAN's structures and magnetic orders in each method, but for weak moments and moves worth under 0.05 eV, and any change that r²SCAN found in a larger supercell is added in each. Unless it's noted otherwise, the r²SCAN and rev-vdW-DF2 values are VASP's, shifted by our DFT code's difference from it on single points in r²SCAN. The HSE06 value comes from the same code and supercells as its levels, with no dispersion forces. The rev-vdW-DF2 value comes from single points in VASP on r²SCAN's structures and spins, at each charge within 0.5 eV of the lowest in r²SCAN. HSE06's and rev-vdW-DF2's formation energies haven't been checked against measurements. HSE06's value rests on elemental Ti and W, and a hybrid is poorly suited to a metal with partly filled d bands. The shift of VASP's values is 0.34 eV downwards.", "r²SCAN": {"program": "VASP, shifted towards our DFT code", "charge": 2, "energy_eV": 1.21}, "HSE06": {"program": "our DFT code", "charge": 2, "energy_eV": 1.69, "by_charge_with_fermi_level_at_valence_band_top_eV": {"+2": -2.47, "+1": 0.84}}, "rev-vdW-DF2": {"program": "VASP, shifted towards our DFT code", "charge": 2, "energy_eV": 1.22}, "agreement": {"on_the_sign": "they agree", "spread_eV": 0.48, "spread_as_percent_of_the_mean_size": 35}}, "explaining_quantities": {"about": "These are for the first supercell, and the charges that came out stable, except those whose energy is only an estimate. Each functional relaxes from the last one's structure, and stops once it's predicted to gain under 8 meV more (16 in r²SCAN, after its first step), so distances may be a few hundredths of an Å off its own minimum, or still the last one's. One k-point can split bonds that should be equal, by as much as 6% for a soft centre in a narrow gap, and so a splitting of that size doesn't show a real distortion. A guest's move off its site may be false too. Orbitals are Kohn–Sham ones at the supercell's one k-point, which misses the band edges, and count from that functional's own valence-band top with no correction for the cell's charge, so they aren't transition levels. The nearest atoms needn't all be bonded.", "host_band_edges_on_r²SCAN's_structure_with_the_mean_potentials_aligned": {"r²SCAN": {"valence_band_top_eV": 0.0, "conduction_band_bottom_eV": 2.83}, "HSE06": {"valence_band_top_eV": -0.73, "conduction_band_bottom_eV": 3.23}}, "host_static_permittivity_in_r²SCAN_principal_values": [23.8, 46.5, 46.5], "r²SCAN": {"moments_and_shares": "within VASP's atomic spheres", "nearest_atoms_of_the_replaced_atom_Å": {"O": [1.89, 1.89, 1.9, 2.13, 2.14, 2.14]}, "by_charge": {"+2": {"nearest_atoms_Å": {"O": [1.9, 1.91, 1.92, 1.95, 1.96, 1.97]}, "guest_off_its_site_Å": 0.12, "largest_move_of_a_host_atom_Å": 0.14, "the_cell's_moment_μB": 0, "highest_filled_orbital": {"eV": -0.13, "percent_on_the_guest": 0}, "lowest_empty_orbital": {"eV": 2.73, "percent_on_the_guest": 10}}, "+1": {"nearest_atoms_Å": {"O": [1.9, 1.94, 1.98, 2.0, 2.02, 2.04]}, "guest_off_its_site_Å": 0.12, "largest_move_of_a_host_atom_Å": 0.15, "percent_of_the_trapped_carrier_on_the_guest": 54}}}, "HSE06": {"moments_and_shares": "Hirshfeld's and Voronoi's, in our DFT code", "nearest_atoms_of_the_replaced_atom_Å": {"O": [1.85, 1.85, 1.86, 2.18, 2.19, 2.19]}, "by_charge": {"+2": {"nearest_atoms_Å": {"O": [1.88, 1.88, 1.89, 1.96, 1.98, 1.99]}, "guest_off_its_site_Å": 0.17, "largest_move_of_a_host_atom_Å": 0.14, "the_cell's_moment_μB": 0, "highest_filled_orbital": {"eV": -0.16, "percent_on_the_guest": 0}, "lowest_empty_orbital": {"eV": 4.09, "percent_on_the_guest": 12}}, "+1": {"nearest_atoms_Å": {"O": [1.87, 1.93, 1.97, 1.99, 2.06, 2.07]}, "guest_off_its_site_Å": 0.16, "largest_move_of_a_host_atom_Å": 0.15, "the_cell's_moment_μB": 1, "moment_on_the_guest_μB": 0.64, "highest_filled_orbital": {"eV": 2.65, "percent_on_the_guest": 48}, "lowest_empty_orbital": {"eV": 4.11, "percent_on_the_guest": 12}}}}, "DD-RSH-CAM": {"moments_and_shares": "Hirshfeld's and Voronoi's, in our DFT code", "nearest_atoms_of_the_replaced_atom_Å": {"O": [1.84, 1.84, 1.85, 2.19, 2.2, 2.2]}, "by_charge": {"+2": {"nearest_atoms_Å": {"O": [1.86, 1.87, 1.88, 1.96, 1.98, 1.99]}, "guest_off_its_site_Å": 0.17, "largest_move_of_a_host_atom_Å": 0.14, "the_cell's_moment_μB": 0, "highest_filled_orbital": {"eV": -0.16, "percent_on_the_guest": 0}, "lowest_empty_orbital": {"eV": 5.07, "percent_on_the_guest": 18}}, "+1": {"nearest_atoms_Å": {"O": [1.86, 1.92, 1.97, 1.99, 2.08, 2.09]}, "guest_off_its_site_Å": 0.16, "largest_move_of_a_host_atom_Å": 0.17, "the_cell's_moment_μB": 1, "moment_on_the_guest_μB": 0.7, "highest_filled_orbital": {"eV": 2.6, "percent_on_the_guest": 52}, "lowest_empty_orbital": {"eV": 5.1, "percent_on_the_guest": 17}}}}}, "structure": {"host": {"relaxed_in": "r²SCAN", "relaxed_by": "our DFT code", "cell": {"a": 5.68, "c": 6.994}, "sites": [["Ba", "3a", 0, 0, 0], ["Ti", "3a", 0, 0, 0.4865], ["O", "9b", 0.1634, 0.8366, 0.3496]], "starting_structure": "a measured one from the Crystallography Open Database"}, "defect_in_r²SCAN": {"supercell_vectors_Å": [[-5.68, 6.558, -4.663], [2.84, 8.198, 4.663], [5.68, 6.558, -4.663]], "the_16_nearest_atoms_from_the_guest_by_charge_Å": {"+2": [["O", -1.35, -0.78, -1.09], ["O", 1.37, -0.78, -1.08], ["O", 0.01, 1.59, -1.09], ["O", 0.01, -1.57, 1.15], ["O", -1.36, 0.8, 1.16], ["O", 1.38, 0.8, 1.15], ["Ba", -2.84, -1.65, 1.14], ["Ba", -2.84, 1.64, -1.18], ["Ba", 2.87, -1.64, 1.15], ["Ba", 0.0, 0.01, 3.5], ["Ba", 0.0, -3.29, -1.2], ["Ba", 0.0, 3.31, 1.15], ["Ba", 2.87, 1.65, -1.2], ["Ba", 0.01, 0.0, -3.54], ["Ti", -2.92, 1.69, 2.27], ["Ti", 2.93, 1.69, 2.28]], "+1": [["O", -1.36, -0.77, -1.07], ["O", 1.34, 0.8, 1.14], ["O", 1.4, -0.81, -1.13], ["O", 0.0, 1.64, -1.15], ["O", 0.0, -1.63, 1.18], ["O", -1.43, 0.84, 1.19], ["Ba", 2.85, -1.65, 1.15], ["Ba", -0.01, 3.3, 1.14], ["Ba", -0.01, -3.28, -1.19], ["Ba", -0.02, 0.0, 3.49], ["Ba", 2.85, 1.64, -1.19], ["Ba", -2.87, -1.65, 1.15], ["Ba", -2.86, 1.65, -1.2], ["Ba", -0.01, 0.0, -3.53], ["Ti", -2.89, 1.67, 2.24], ["Ti", -0.02, -3.34, 2.26]]}}}, "notes": {"on all the methods": ["Charges from +2 to 0 were calculated, in a supercell of 60 atoms whose images lie 9.8 Å apart. There, at one mean-value k-point, away from Γ, VASP relaxed 16 defect structures with PBEsol, and then, with r²SCAN, the best at each charge that the defect held. A relaxation stops, often at its first step in the second functional, once it is predicted to gain under 4 meV more in the first or 8 meV in the second (16 after its first step), and that gain is counted. One that runs out of steps may have up to 50 meV left. The size correction (after Kumagai and Oba) uses a static permittivity of 24 to 47 by axis. Of the structures in PBEsol, 4 began from random distortions, at a charge of +2. Where PBEsol left other forms near the best there, the lowest few were relaxed in r²SCAN too. That stage found no clearly lower state that is counted.", "Only the nearest neighbours are listed, so longer bonds may be left out.", "Every value leaves out spin–orbit coupling, which in r²SCAN hardly changes the host's gap. It is strong in the 5d shell of W, so any level or spin that involves that shell is less sure.", "The host was relaxed with its symmetry kept. On a coarser k-mesh that both codes took, VASP's gap with the supercell's PAW files differs from our DFT code's in HSE06 by −0.079 eV (−2.0%), and in DD-RSH-CAM by −0.089 eV (−1.8%). The conduction-band bottom is set by our DFT code's gap, so depths below it from VASP's cells would change by as much against VASP's own.", "DD-RSH-CAM's share of exact exchange comes from the electronic permittivity in r²SCAN, and wasn't made self-consistent. Fitted to the screening in the random-phase approximation on r²SCAN's bands, its inverse range is 1.46 Å⁻¹.", "The search can still miss a lower structure. In 91 settled defects of a random sample, twelve further random starting structures at each charge that they held lowered the least energy at some Fermi level by over 0.1 eV in 11, in r²SCAN's first supercell. The median of those falls was 0.4 eV (17% of the gap), and the largest 1.9 eV. Counting unstable charges too, 27 of 424 states fell by over 0.1 eV. This record's values include no such further random structures.", "To scale any error here, 0.1 eV is 2.5% of this crystal's gap in HSE06. The tests and other runs of ours that the methods' notes cite mostly used earlier builds of the programs."], "on r²SCAN": ["Aligned by the mean electrostatic potential, HSE06's valence-band top lies 0.73 eV below r²SCAN's, and its conduction-band bottom 0.41 eV above r²SCAN's, whose gap is 2.83 eV with the supercell's settings. Unless it is said below, a deep level stays put while those edges move, so its depth changes by that edge's shift.", "With r²SCAN, VASP also relaxed the states that are stable or nearly so in a larger supercell, of 130 atoms whose images lie 12.7 Å apart, and corrected them likewise. That changed their energies by +0.16 eV at +2 and −0.03 eV at +1 with the electron trapped. The results include those changes, while the structures are the first cell's. Any other charge takes the change of the nearest one that was repeated without a trapped carrier. Counting from the valence-band top, the first cell alone gave (+2/+1) at 3.48 eV; (+1/0) not settled. A still larger cell might move (+2/+1) and the formation energy by up to as much again, either way.", "At the level (+2/+1) the electron is localised on a single W (one with 6 O neighbours). Its energy is taken from the orbital that it fills, in the distorted cell with that orbital empty, since r²SCAN would spread it out, and moves with the conduction-band bottom from r²SCAN to HSE06. The level (+1/0) isn't given: a further electron may well be held like the one before it, but this method can't show how deeply. It isn't known whether the defect can turn negative.", "At a charge of +2, it has 6 O at 1.90 to 1.97 Å, where Ti had 6 O at 1.87 to 2.16 Å. At a charge of +1 the defect has the localised electron. 54% of its orbital is on one W, with 6% on one Ti nearby. The W's 6 bonds to O, of 1.90 to 1.97 Å, change by between −0.03 and +0.08 Å.", "At a charge of +1 the defect can capture a hole from the valence-band top, which frees 3.29 eV. The atoms then move, by 1.2 amu^½ Å in mass-weighted distance, and give 0.65 eV to phonons, so the emission peaks at 2.64 eV. That relaxation includes its change of −0.18 eV from the first supercell to the larger one in r²SCAN, since that cell changed the two charges' energies unequally. Of the first supercell's 0.83 eV, 0.43 eV is the correction for the cell's size, mostly for the ions' polarisation beyond it. The motion and its forces are only those within the cell. By the forces that set off that motion, the phonons' mean energy is 77 meV, and so the Huang–Rhys factor is 8.4. That makes the band 0.53 eV wide at half its height in the cold, and 0.55 eV at 300 K. The two states' parabolas cross 2.7 eV up, which is the classical barrier to capture without light. Any error in HSE06's gap passes into these energies. Stiff modes rule the phonons' mean energy, so the Huang–Rhys factor is a lower bound. This isn't the light of a transition within W's own d or f shells, which wasn't calculated. The hole is taken from its band's edge, though by this method it first traps itself in this crystal, by 0.28 eV, which would lower the zero-phonon line by as much. In our tests of an earlier version of this method in GaN, emission peaks were 0.15 to 0.9 eV too low, or 4 to 26% of its gap.", "Where W has a partly filled d or f shell, its levels are less sure, since r²SCAN misplaces such a shell.", "By this method an electron also traps itself in the perfect crystal, by 0.26 eV, so no more than the rest of its depth binds it to the defect.", "These numbers aren't settled, and are only for information. With the Fermi level at the valence-band top, the formation energy came out at 1.06 eV or less at a charge of 0. A bound isn't a run's energy, but that of the next charge with a weakly bound carrier added.", "O₂ is taken as no richer than at 1000 K and 1 bar, and all else is at 0 K. With the Fermi level less than 3.08 eV above the valence-band top its energy is below zero, so it would form until it had pushed the Fermi level back.", "In such a compound of Ti, HSE06's gap may be too wide as well as too narrow, and the levels' depths err with it. The edges' error also passes into the formation energies of charged states, and of those with a shallow or localised carrier.", "The chemical potentials rest on energies at 0 K in r²SCAN, by our DFT code, of the elements, the host and any competing phases, each relaxed within its symmetry and searched for lower magnetic states in small cells. Those phases were picked from lists of known and predicted crystals by earlier calculations and learned potentials' estimates, so one may have been missed. Unmeasured cells that seem to be only the host with a little of the guest weren't counted.", "The potentials depend on a compound of which our lists have no measured structure. If it isn't really so stable, the defect would usually cost less."], "on HSE06": ["Our DFT code then relaxed the perfect cell and two of the defect's structures in HSE06, on the same lattice. The perfect cell's atoms moved by up to 0.04 Å, which gained 0.23 eV, and the defect's structures were given the same moves beforehand. The valence-band top and the gap of 4.16 eV are HSE06's by our DFT code for the crystal's own cell, whose atoms were relaxed likewise, but on a k-mesh and with its symmetry kept. That widened the gap by 0.20 eV.", "At each structure's end our DFT code searched for a lower electronic state, with the net spin free. The atoms were held in that search, so it can miss a state that is lower only once they have moved. For the states that count it found none more than 0.03 eV lower.", "With r²SCAN, VASP also relaxed the states that are stable or nearly so in a larger supercell, of 130 atoms whose images lie 12.7 Å apart, and corrected them likewise. That changed their energies by +0.16 eV at +2 and −0.03 eV at +1. HSE06 wasn't run in that cell, and its energies at those charges are given the same changes. A still larger cell might move a level by up to as much again, either way. Any other charge takes the change of the nearest one that was repeated without a trapped carrier. Where its own electron is spread and not trapped, that state takes the change of the one without it.", "As the Fermi level rises through the gap, the defect's charge goes from +2 to +1, then 0. (+2/+1) lies 3.31 eV above the valence-band top and 0.85 eV below the conduction-band bottom. (+1/0) isn't settled: at a charge of 0, a further electron may well be held like the one before it, but this method can't show by how much. It isn't known whether the defect can turn negative.", "Counting from the valence-band top, the study from r²SCAN's energies, in HSE06's gap of 3.96 eV on r²SCAN's structure, has (+2/+1) at 3.29 eV; (+1/0) not settled. That study's energy at a charge of +1 isn't plain r²SCAN's, whose self-interaction tends to spread a carrier. The trapped electron's energy is taken from its orbital, as calculated in the same structure without that carrier.", "At a charge of +2, it has 6 O at 1.88 to 1.99 Å, where Ti had 6 O at 1.83 to 2.22 Å. At a charge of +1, with one unpaired electron and 61% of the atoms' spin on one W, it has 6 O at 1.87 to 2.07 Å, where Ti had 6 O at 1.83 to 2.22 Å.", "The defect's own relaxation in HSE06 gained 0.05 eV at +2 and 0.07 eV at +1. With self-interaction taken out, the study in r²SCAN traps an electron 0.67 eV from the conduction-band bottom, at a charge of +1. Methods can differ by half an eV or more on such a carrier, even on one structure.", "At a charge of +1 the defect can capture a hole from the valence-band top, which frees 3.31 eV. The atoms then move, by 1.6 amu^½ Å in mass-weighted distance, and give 0.93 eV to phonons, so the emission peaks at 2.38 eV. That relaxation includes its change of −0.18 eV from the first supercell to the larger one in r²SCAN, since that cell changed the two charges' energies unequally. Of the first supercell's 1.11 eV, 0.47 eV is the correction for the cell's size, mostly for the ions' polarisation beyond it. The motion and its forces are only those within the cell. By the forces that set off that motion, the phonons' mean energy is 80 meV, and so the Huang–Rhys factor is 12. That makes the band 0.64 eV wide at half its height in the cold, and 0.67 eV at 300 K. The two states' parabolas cross 1.5 eV up, which is the classical barrier to capture without light. Any error in HSE06's gap passes into these energies. Stiff modes rule the phonons' mean energy, so the Huang–Rhys factor is a lower bound. This isn't the light of a transition within W's own d or f shells, which wasn't calculated. This hybrid's light, as it's calculated here, wasn't checked against measurement.", "Where W has a partly filled d or f shell, its levels are less sure, since its starting structures and spins come from semilocal functionals, and a hybrid too can misplace such a shell.", "In such a compound of Ti, HSE06's gap may be too wide as well as too narrow, and the levels' depths err with it."], "on DD-RSH-CAM": ["Our DFT code then relaxed the perfect cell and two of the defect's structures in DD-RSH-CAM, on the same lattice. The perfect cell's atoms moved by up to 0.04 Å, which gained 0.33 eV, and the defect's structures were given the same moves beforehand. The valence-band top and the gap of 5.19 eV are DD-RSH-CAM's by our DFT code for the crystal's own cell, whose atoms were relaxed likewise, but on a k-mesh and with its symmetry kept. That widened the gap by 0.26 eV. DD-RSH-CAM's share of exact exchange falls from 100% at short range to 19% at long range, which is the inverse of the crystal's electronic permittivity, and is half way between at 0.3 Å. Where a band edge is made of d levels whose shell isn't full, DD-RSH-CAM's gap can be far too wide: by 1 to 3 eV in the monoxides from MnO to NiO (Liu et al., 2020, J. Phys.: Condens. Matter 32, 015502). In our tests it is 0.7 eV too wide in TiO₂, whose shell is empty, and in LiCoO₂, whose cobalt has no moment, it is 6.5 eV where HSE06 gives 4.2.", "At each structure's end our DFT code searched for a lower electronic state, with the net spin free. The atoms were held in that search, so it can miss a state that is lower only once they have moved. For the states that count it found none more than 0.03 eV lower.", "With r²SCAN, VASP also relaxed the states that are stable or nearly so in a larger supercell, of 130 atoms whose images lie 12.7 Å apart, and corrected them likewise. That changed their energies by +0.16 eV at +2 and −0.03 eV at +1. DD-RSH-CAM wasn't run in that cell, and its energies at those charges are given the same changes. A still larger cell might move a level by up to as much again, either way. Any other charge takes the change of the nearest one that was repeated without a trapped carrier. Where its own electron is spread and not trapped, that state takes the change of the one without it.", "As the Fermi level rises through the gap, the defect's charge goes from +2 to +1, then 0. (+2/+1) lies 3.75 eV above the valence-band top and 1.44 eV below the conduction-band bottom. (+1/0) isn't settled: at a charge of 0, a further electron may well be held like the one before it, but this method can't show by how much. It isn't known whether the defect can turn negative.", "Counting from the valence-band top, the study from r²SCAN's energies, in HSE06's gap of 4.0 eV, has (+2/+1) at 3.29 eV; (+1/0) not settled. That puts (+2/+1) 0.67 eV below HSE06's conduction-band bottom. That study's energy at a charge of +1 isn't plain r²SCAN's, whose self-interaction tends to spread a carrier. The trapped electron's energy is taken from its orbital, as calculated in the same structure without that carrier.", "At a charge of +2, it has 6 O at 1.86 to 1.99 Å, where Ti had 6 O at 1.82 to 2.22 Å. At a charge of +1, with one unpaired electron and 66% of the atoms' spin on one W, it has 6 O at 1.86 to 2.09 Å, where Ti had 6 O at 1.82 to 2.22 Å.", "The defect's own relaxation in DD-RSH-CAM gained 0.08 eV at +2 and 0.10 eV at +1. With self-interaction taken out, the study in r²SCAN traps an electron 0.67 eV from the conduction-band bottom, at a charge of +1. Methods can differ by half an eV or more on such a carrier, even on one structure.", "At a charge of +1 the defect can capture a hole from the valence-band top, which frees 3.75 eV. That relaxation includes its change of −0.18 eV from the first supercell to the larger one in r²SCAN, since that cell changed the two charges' energies unequally. Of the first supercell's 1.27 eV, 0.50 eV is the correction for the cell's size, mostly for the ions' polarisation beyond it. The motion and its forces are only those within the cell. By the forces that set off that motion, the phonons' mean energy is 81 meV, and so the Huang–Rhys factor is 13. That makes the band 0.70 eV wide at half its height in the cold, and 0.73 eV at 300 K. The two states' parabolas cross 1.6 eV up, which is the classical barrier to capture without light. Any error in DD-RSH-CAM's gap passes into these energies. Stiff modes rule the phonons' mean energy, so the Huang–Rhys factor is a lower bound. This isn't the light of a transition within W's own d or f shells, which wasn't calculated. This hybrid's light, as it's calculated here, wasn't checked against measurement.", "Where W has a partly filled d or f shell, its levels are less sure, since its starting structures and spins come from semilocal functionals, and a hybrid too can misplace such a shell."]}, "run_times": ["HSE06 single point, with a search for lower states, in our DFT code, 2 runs (60 atoms): 101 to 247 s each on 8 vCPUs (AMD EPYC).", "HSE06 relaxation, with a search for lower states, in our DFT code, 3 runs (60 atoms): 240 to 1,678 s each on 8 vCPUs (AMD EPYC, Intel Xeon).", "HSE06 band edges of the host in our DFT code (5 atoms): 7 s on 16 vCPUs (AMD EPYC).", "HSE06 relaxation of the host's own cell in our DFT code (5 atoms): 13 s on 8 vCPUs (AMD EPYC).", "HSE06 band edges of the host in our DFT code (5 atoms): 16 s on 8 vCPUs (Intel Xeon).", "DD-RSH-CAM single point, with a search for lower states, in our DFT code, 2 runs (60 atoms): 198 to 341 s each on 8 vCPUs (AMD EPYC).", "DD-RSH-CAM relaxation, with a search for lower states, in our DFT code, 3 runs (60 atoms): 403 to 3,023 s each on 8 vCPUs (AMD EPYC, Intel Xeon).", "DD-RSH-CAM band edges of the host in our DFT code (5 atoms): 13 s on 16 vCPUs (AMD EPYC).", "DD-RSH-CAM relaxation of the host's own cell in our DFT code (5 atoms): 23 s on 8 vCPUs (AMD EPYC).", "DD-RSH-CAM band edges of the host in our DFT code (5 atoms): 83 s on 8 vCPUs (Intel Xeon).", "HSE06 single point of a reference in our DFT code, 2 runs (1 to 2 atoms): 19 to 37 s each on 8 vCPUs (AMD EPYC).", "r²SCAN single point, with a search for lower states, in our DFT code, 3 runs (60 atoms): 25 to 57 s each on 8 vCPUs (AMD EPYC, Intel Xeon).", "r²SCAN single point of a reference in our DFT code, 2 runs (1 to 2 atoms): 4 to 6 s each on 8 vCPUs (AMD EPYC)."]}